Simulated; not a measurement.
{"formula": "Sc4Pd2AuZn", "space_group": "R-3m", "property": "orbital make-up of the electronic states", "method": {"name": "r²SCAN, with Löwdin's projections of the states", "program": "our DFT code", "known_error": "In our tests on 61 crystals, our DFT code and VASP agreed within 0.05 eV on a centre and 1 point on a share nine times in ten, but another choice of orbitals often changes a share by 10 to 60% of itself, and typically moves a centre by 0.1 eV, or by 0.3 for an early metal's d and 0.7 for a metal's p."}, "notes": ["Our DFT code projects the states on free atoms' orbitals, made orthogonal by Löwdin's method, and our own script averages over energy, so counts and shares are approximate.", "A shell's centre is the mean energy of the middle 80% of its filled states, over all its element's atoms, and its marks are the means around their 10% and 90% points. Its count includes its share of the bonds, so a formally empty shell has one too.", "In our tests against measurement (in arXiv:1505.05245 and arXiv:2007.11150), r²SCAN put the d states of Zn and Cd 1.6 to 3.2 eV too high.", "Energies are from the Fermi level, and states are counted down to −12 eV, or −17 for Sc 3d and Zn 3d. A shell may have gaps between its marks, so its centre is a mean and needn't be a level. Weight in a distant band can pull a mark far out, and the centre too.", "Densities of states are of both spins, and are converged to about 5%, except beside narrow peaks and in dips. Those at the Fermi level are averaged over about 0.1 eV, so beside a steep edge they take in its tail.", "The rest of the states lies in shells that aren't named, such as most elements' outer s, or in no orbital, as between the atoms. Most metals' empty p shells aren't projected on, so their neighbours' counts and shares take in part of that weight.", "The d shell of Sc is wide enough to take in part of the neighbours' states, so its weight in the filled states and at the Fermi level can be too high.", "These states are calculated without spin–orbit coupling, which would split Au 5d."], "values": {"filled_shells": {"Sc 3d": {"electrons_per_atom": 1.9, "centre_eV": -2.13, "lower_mark_eV": -5.2, "upper_mark_eV": -0.2}, "Pd 4d": {"electrons_per_atom": 9.3, "centre_eV": -3.5, "lower_mark_eV": -4.3, "upper_mark_eV": -2.6}, "Au 5d": {"electrons_per_atom": 9.6, "centre_eV": -5.49, "lower_mark_eV": -5.7, "upper_mark_eV": -4.5}, "Zn 3d": {"electrons_per_atom": 9.9, "centre_eV": -7.31, "lower_mark_eV": -7.4, "upper_mark_eV": -7.3}}, "states_at_the_fermi_level_per_eV_per_atom": 0.63, "mean_states_per_eV_per_atom_in_ranges_from_the_fermi_level": {"−1.5 to 0 eV": 0.53, "−0.3 to 0 eV": 0.68, "0 to 0.3 eV": 0.63, "0 to 1.5 eV": 1.05}, "shares_at_the_fermi_level_percent": {"Sc 3d": 60, "Pd 4d": 8, "Au 5d": 2, "the rest": 30}, "states_at_the_fermi_level_per_eV_per_atom_of_its_element": {"Sc 3d": 0.76, "Pd 4d": 0.2, "Au 5d": 0.11, "Zn 3d": 0.012}}, "structure": {"cell": {"a": 4.696, "c": 23.162}, "sites": [["Sc", "6c", 0, 0, 0.1247], ["Sc", "6c", 0, 0, 0.3753], ["Pd", "6c", 0, 0, 0.2448], ["Au", "3a", 0, 0, 0], ["Zn", "3b", 0, 0, 0.5]], "relaxed_in": "r²SCAN", "starting_structure": "a calculated one from the Alexandria database"}, "ground_state": {"method": "r²SCAN", "program": "our DFT code", "energy_above_hull_meV_per_atom": 16, "magnetic_order": "none"}, "notes_on_the_results": {"notes": ["Within 1.5 eV of the Fermi level the density of states, per eV and atom and averaged over about 0.1 eV, is highest (1.66) at +1.40 eV. Within 1.5 eV of the Fermi level it is lowest (0.23) at −1.45 eV."]}, "run_times": {"this_property": ["Our DFT code, r²SCAN single point with density of states (8 atoms, 9×9×9 k-mesh, 16×16×16 k-mesh for the density of states): 23 s on 16 vCPUs (AMD EPYC)."]}}